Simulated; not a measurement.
{"formula": "La2MgZn5", "space_group": "Cmcm", "property": "electric field gradients and quadrupole couplings", "method": {"name": "r²SCAN", "program": "dft", "known_error": "In our tests on 74 crystals, 83 quadrupole couplings of various elements lay typically 10% from the measured ones, and within 25% four times in five, though small ones can be far off."}, "notes": ["The gradients are for atoms at rest. Vzz is the tensor's principal value of largest size. A coupling is the size of eQVzz/h, for the isotope's tabulated quadrupole moment Q (Stone, IAEA, INDC(NDS)-0833, 2021). A site's number counts its element's sites in the structure's order."], "caution": "Some of these results are doubtful; see the notes after them.", "values": {"sites": {"La1": {"Vzz_1e21_V_per_m2": 9.44, "asymmetry": 0.96, "Vzz_axis": "at 62° to its shortest bond (to Zn)", "isotope": "139La", "quadrupole_coupling_size_MHz": 47.0, "highest_NQR_line_MHz": 9.08}, "La2": {"Vzz_1e21_V_per_m2": -4.62, "asymmetry": 0.86, "Vzz_axis": "along a", "isotope": "139La", "quadrupole_coupling_size_MHz": 23.0, "highest_NQR_line_MHz": 4.55}, "Mg": {"Vzz_1e21_V_per_m2": 1.77, "asymmetry": 0.51, "isotope": "25Mg", "quadrupole_coupling_size_MHz": 8.54, "highest_NQR_line_MHz": 2.45}, "Zn1": {"Vzz_1e21_V_per_m2": 3.81, "asymmetry": 0.25, "isotope": "67Zn", "quadrupole_coupling_size_MHz": 11.2, "highest_NQR_line_MHz": 3.33}, "Zn2": {"Vzz_1e21_V_per_m2": 4.16, "asymmetry": 0.15, "isotope": "67Zn", "quadrupole_coupling_size_MHz": 12.3, "highest_NQR_line_MHz": 3.66}, "Zn3": {"Vzz_1e21_V_per_m2": 3.35, "asymmetry": 0.16, "isotope": "67Zn", "quadrupole_coupling_size_MHz": 9.88, "highest_NQR_line_MHz": 2.95}}}, "structure": {"cell": {"a": 4.487, "b": 16.892, "c": 9.195}, "sites": [["La", "4a", 0, 0, 0], ["La", "4c", 0, 0.2077, 0.25], ["Mg", "4c", 0, 0.5583, 0.25], ["Zn", "4c", 0, 0.3981, 0.25], ["Zn", "8f", 0, 0.1842, 0.61], ["Zn", "8f", 0, 0.3463, 0.5117]], "relaxed_in": "r²SCAN", "starting_structure": "a calculated one from the Alexandria database"}, "ground_state": {"method": "r²SCAN", "program": "dft", "energy_above_hull_meV_per_atom": 82, "magnetic_order": "none"}, "notes_on_the_results": {"notes": ["At Mg, Zn1, Zn2 and Zn3, a coarser mesh of k-points may change the gradient by up to a quarter, or by 0.04 × 10²¹ V/m² where it is small.", "Where the asymmetry is near 1, Vzz's sign and axis say little."]}, "run_times": {"this_property": ["r²SCAN single point with electric field gradients, 2 runs (16 atoms): 25 s (270 k-points) and 31 s (600 k-points) on 16 vCPUs (Intel Xeon)."]}}